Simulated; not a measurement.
{"formula": "BiB4O6(OH)3", "space_group": "P-1", "property": "refractive index and optical absorption", "method": {"name": "r²SCAN with spin–orbit coupling, by independent particles, with the shift that would give HSE06's gap without the coupling, and without excitons, local fields or phonons", "program": "dft", "known_error": "In our tests it missed 15 measured gaps of compounds of Tl, Pb or Bi by 0.4 eV on average, mostly too low, and eight refractive indices were 4% too high."}, "notes": ["Each transition is smeared by 0.1 eV, which limits how well an onset is placed.", "Local fields would lower the index and the absorption most for light polarised perpendicular to its chains.", "The remaining notes are on the crystal's structure and ground state.", "Without spin–orbit coupling, a wide gap in r²SCAN+rVV10 of an oxide of Bi is typically within about 10% of the measured edge of absorption.", "With spin–orbit coupling a gap in r²SCAN+rVV10 is usually too narrow, so it needn't be nearer the real one than the gap without."], "values": {"refractive_index_at_long_wavelengths": 1.73, "electronic_permittivity": 2.99, "refractive_index_at_589_nm": 1.75, "refractive_index_at_589_nm_by_polarisation": {"at 44° from a": 1.7, "at 26° from c": 1.74, "at 47° from b": 1.82}, "birefringence_at_long_wavelengths": 0.105, "birefringence_at_589_nm": 0.11, "abbe_number": 39, "onset_of_direct_absorption_at_1_per_μm_eV": 5.27, "onset_above_band_gap_eV": 0.17, "onset_of_direct_absorption_at_10_per_μm_eV": 5.52, "direct_absorption_at_589_nm_per_μm": 0, "efficiency_of_an_ideal_solar_cell_0.5_μm_thick_by_direct_absorption_percent": 0.0}, "structure": {"cell": {"a": 4.272, "b": 8.506, "c": 10.426, "alpha": 113.29, "beta": 101.49, "gamma": 90.74}, "sites": [["Bi", "2i", 0.1663, 0.3275, 0.0448], ["H", "2i", 0.0519, 0.3569, 0.785], ["H", "2i", 0.0864, 0.9168, 0.3893], ["H", "2i", 0.4646, 0.5587, 0.3979], ["B", "2i", 0.0093, 0.1108, 0.2441], ["B", "2i", 0.114, 0.7862, 0.5122], ["B", "2i", 0.2508, 0.6231, 0.6543], ["B", "2i", 0.4546, 0.95, 0.1356], ["O", "2i", 0.0219, 0.103, 0.3848], ["O", "2i", 0.0854, 0.721, 0.751], ["O", "2i", 0.1199, 0.4395, 0.8852], ["O", "2i", 0.1365, 0.8039, 0.3905], ["O", "2i", 0.2223, 0.031, 0.8656], ["O", "2i", 0.2448, 0.6447, 0.5284], ["O", "2i", 0.3163, 0.7866, 0.0603], ["O", "2i", 0.3196, 0.093, 0.2086], ["O", "2i", 0.4192, 0.4985, 0.6776]], "relaxed_in": "r²SCAN+rVV10", "starting_structure": "a calculated one from the Open Quantum Materials Database"}, "ground_state": {"method": "r²SCAN+rVV10", "program": "dft", "energy_above_hull_meV_per_atom": 15, "magnetic_order": "none"}, "notes_on_the_results": {"notes": ["Every transition is moved up by 0.80 eV, which without the coupling would make the least direct gap 5.95 eV, as in HSE06. The coupling narrows r²SCAN's least direct gap by 0.69 eV, to 4.47 eV, which the shift makes 5.27 eV. It narrows r²SCAN's band gap by 0.68 eV, and the same change turns the 5.77 eV in HSE06 into 5.09 eV.", "All polarisations reach 1 per μm together, at 5.27 eV.", "Up to 12 eV, the mean ε₂, smoothed, has 5 peaks, of which the lowest in energy and the most prominent are 2.5 at 5.8 eV, 1.8 at 6.6 eV, 2.4 at 7.6 eV and 3.3 at 10.2 eV.", "Without the coupling, by the same functional and shift, absorption would reach 1 per μm at 6.08 eV, which is 0.31 eV above its band gap of 5.77 eV; the spread between polarisations would be 0.30 eV; the index at 589 nm would be 1.74; the Abbe number would be 46.7; a film's efficiency would be 0.0%."]}, "run_times": {"this_property": ["r²SCAN single point, 2 runs (34 atoms): 8 s (36 k-points) and 18 s (128 k-points) on 16 vCPUs (AMD EPYC).", "r²SCAN single point with band energies, 3 runs (34 atoms, 36 k-points): from 10 s (bands at 22 k-points) to 25 s (bands at 15 k-points) on 16 vCPUs, summing to 55 s.", "HSE06 single point with band energies (34 atoms, 20 k-points, bands at 8 k-points): 42 s on 16 vCPUs (AMD EPYC).", "r²SCAN+SOC single point with band energies (34 atoms, 36 k-points, with a search for the band edges over many further k-points): 28 s on 16 vCPUs (AMD EPYC).", "r²SCAN+SOC single point with independent-particle optics (34 atoms, 63 k-points, 504-point k-mesh for the optics, 166 empty bands): 32 min on 32 vCPUs (AMD EPYC).", "r²SCAN single point with independent-particle optics, 2 runs (34 atoms, 83 empty bands): 3.9 min (60 k-points) and 7.9 min (63 k-points, 504-point k-mesh for the optics) on 16 vCPUs.", "Together these used 21 vCPU-hours."]}}